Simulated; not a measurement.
{"formula": "BaNi2Al", "space_group": "Pmmn", "property": "optical response and colour of a metal", "method": {"name": "r²SCAN", "program": "dft", "known_error": "In our tests on 21 metals, its reflectance near 633 nm missed the measured one by 4 percentage points in the median, but by 19 to 28 in copper, TiN and AuAl₂, and in an earlier test by 38 in VN."}, "notes": ["The spectrum is that of independent particles, without local fields or spin–orbit coupling. The free electrons' damping isn't calculated, but taken as 0.1 eV. The transitions between bands are smeared by 0.1 eV, and their lifetimes, which would smooth peaks and dips, are left out.", "A reflectance is a flat surface's at normal incidence, and the colour is that of its mirror reflection in daylight. They and ε are means over polarisations. The film is free-standing and has that mean ε, and the sunlight is AM1.5G. The sphere is far smaller than the wavelength, and a value for a range is a mean over photon energy.", "The lowest plasmon is taken as the first energy at which ε₁ rises through zero with an ε₂ under 2, or under 5 if that zero is sharp. The strongest peak of energy loss can lie far higher. Over 8 eV ε₁ often grazes zero, so the plasmon can be many eV wide, and another zero could have counted. Its energy hasn't been tested against measurement."], "structure": {"origin_choice": 2, "cell": {"a": 4.172, "b": 6.79, "c": 6.01}, "sites": [["Ba", "2a", 0.25, 0.25, 0.1239], ["Ni", "4e", 0.25, 0.0683, 0.5885], ["Al", "2b", 0.25, 0.75, 0.4008]], "relaxed_in": "r²SCAN", "starting_structure": "a guess, made by putting other elements into a known structure and scaling its cell"}, "values": {"unscreened_plasma_energy_of_free_electrons_eV": 3.49, "least_unscreened_plasma_energy_over_polarisations_eV": 1.51, "polarisation_of_plasmon_and_onset": "along a", "lowest_plasmon_eV": 10.04, "interband_onset_eV": null, "reflectance_percent": {"450 nm": 52, "550 nm": 54, "633 nm": 52, "650 nm": 53}, "permittivity_at_633_nm": {"ε1": -1.4, "ε2": 15}, "interband_ε2": {"0.5 eV": 43, "0.75 eV": 24, "1 eV": 27, "1.25 eV": 27, "1.5 eV": 19, "2 eV": 15, "3 eV": 9.0, "5 eV": 4.4}, "plasmonic_quality_−ε1/ε2_at_633_nm": 0.09, "colour_CIELAB": {"L*": 78, "a*": -2, "b*": 1, "C*": 2}, "sunlight_absorbed_by_an_opaque_piece_percent": 43, "daylight_through_a_10_nm_film_percent": 30, "width_of_hyperbolic_range_eV": 0.0, "absorption_of_a_small_sphere_in_water_um2_per_um3": {"400 to 700 nm": 21, "700 to 1350 nm": 5.5}, "mean_interband_ε2_from_800_to_2500_nm": 26}, "ground_state": {"method": "r²SCAN", "program": "dft", "energy_above_hull_meV_per_atom": 106, "magnetic_order": "none"}, "notes_on_the_results": {"notes": ["The free electrons' plasma energy is 3.49 eV (4.6 along a, 3.7 along b and 1.5 along c). The plasmon is given for light polarised along a, where the crystal conducts best. That polarisation's ε₁ first rises through zero at 5.45 eV, but with an ε₂ of 2.4 that is too damped to count as a plasmon. With such a loss a zero counts only if its width is under a fifth of its energy, and this one's width is 2.57 eV. The lowest zero that is sharp, or has little loss, is the plasmon at 10.04 eV.", "Up to 8 eV, the mean ε₂ of the transitions between bands has a local peak of 4.4 at 5.0 eV. For light polarised along a, the ε₂ of the transitions between bands is already over 1 at 0.3 eV, the lowest energy that is looked at, so no onset is given. A clear window, in which it stays under 1 just above the plasmon, is looked for only where the plasmon lies under 5 eV.", "At 633 nm, by axis, ε is −7.0 + 17i along a, −3.2 + 13i along b and 6.0 + 15i along c. Depending on the polarisation, it reflects 60% along a, 52% along b and 44% along c, a contrast of 16 points.", "Between 0.5 and 5 eV, a small sphere of it in water absorbs with its most prominent peak at 4.40 eV, where its cross-section for each volume is 101 μm² per μm³ and ε is −2.1 + 2.6i for the polarisation that absorbs most. The sphere's plasmon needs ε₁ near −3.5 and a small ε₂.", "From 0.3 eV, the lowest energy that is looked at, to 2.46 eV, ε₁ is negative for one polarisation and positive for another, and that is the widest of several such stretches. But to count as hyperbolic it has to be larger in size than ε₂ in both, and no such range is 0.05 eV wide. Within that stretch it comes nearest at 0.67 eV, where ε is −38 + 49i along a, −26 + 30i along b and 12 + 14i along c."]}, "run_times": {"this_property": ["r²SCAN single point with independent-particle optics (8 atoms, 360 k-points, 180-point k-mesh for the optics, 129 bands, k·p interpolation between the k-points): 92 s on 4 vCPUs (AMD EPYC)."]}}